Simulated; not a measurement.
{"formula": "FeSi", "space_group": "P2_13", "property": "relaxed structure and ground state", "method": {"name": "vdW-DF-cx", "program": "VASP 6.6.1", "in_general": "The crystal is relaxed with density functional theory in VASP, a plane-wave PAW code, using vdW-DF-cx, a nonlocal van der Waals functional, with spin. DFT starts from a learned potential's guess (PET-MAD or PET-OMat) where that lies near the starting structure, and from the starting structure too where the guess goes far. A few collinear magnetic orders are tried wherever a moment survives, and the relaxation keeps the starting symmetry unless such an order lowers it. All this is at 0 K, for perfectly ordered crystals, without zero-point energy, spin–orbit coupling or a Hubbard U. VASP gives the energies, forces and stresses, and our own optimiser moves the atoms and the cell, with the stress corrected for the finite cutoff."}, "values": {"volume_Å3_per_atom": 10.78, "density_g_per_cm3": 6.46, "formation_energy_eV_per_atom": -0.573, "band_gap_eV": 0.15, "least_direct_gap_eV": 0.18, "magnetic_order": "none"}, "structure": {"cell": {"a": 4.418}, "sites": [["Fe", "4a", 0.1134, 0.1134, 0.1134], ["Si", "4a", 0.4092, 0.4092, 0.4092]], "relaxed_in": "vdW-DF-cx", "starting_structure": "a calculated one from the Materials Project", "before_relaxation": {"space_group": "P2_13", "cell": {"a": 4.402}, "sites": [["Fe", "4a", 0.1131, 0.1131, 0.1131], ["Si", "4a", 0.4087, 0.4087, 0.4087]]}}, "notes_on_the_results": {"notes": ["Relaxed FeSi: space group P2_13, 8 atoms in the primitive cell, 10.78 Å³ per atom, 6.46 g/cm³", "Neighbours: Fe has 7 Si (1 at 2.26, 3 at 2.30 and 3 at 2.48 Å) and 6 Fe at 2.71 Å. Si has 7 Fe (1 at 2.26, 3 at 2.30 and 3 at 2.48 Å). The shortest Si–Si distance is 2.74 Å.", "Formation energy: −0.573 eV per atom, from ferromagnetic bcc Fe (space group Im-3m) and Si (space group Fd-3m).", "Magnetism: no moments. No lower state came from starting with parallel or opposed spins.", "Band gap (vdW-DF-cx): 0.15 eV, indirect, from a point near k = (0.31, 0.1, 0.07) to a point near k = (0.36, 0, 0.19). At their nearest, the two edges' k-points lie 0.22 Å⁻¹ apart. The least direct gap is 0.18 eV, at a point near k = (0.38, 0.12, 0.07). Here k is in the reciprocal axes of the conventional cell."]}, "run_times": {"this_calculation": ["VASP, vdW-DF-cx single point, 12 runs (8 atoms): from 13 s (5×5×5 k-mesh, light settings) to 1.9 min (250 k-points, spin-polarised, light settings) on 16 vCPUs (AMD EPYC), summing to 8.0 min.", "VASP, vdW-DF-cx single point, 9 runs (16 atoms, spin-polarised, light settings): from 92 s (54 k-points) to 8.4 min (128 k-points) on 32 vCPUs (AMD EPYC), summing to 26 min.", "The learned potential PET-OMat, finite-difference Hessian to precondition DFT's relaxation, 3 runs (8 atoms): 9 to 14 s each on 4 vCPUs, summing to 34 s.", "VASP, vdW-DF-cx relaxation, 3 runs (8 atoms): from 50 s (108 k-points, 3 steps) to 6.1 min (250 k-points, spin-polarised, 7 steps) on 16 vCPUs, summing to 12 min.", "VASP, vdW-DF-cx single point with band energies (8 atoms, 250 k-points, bands at 172 k-points): 1.7 min on 16 vCPUs (AMD EPYC).", "Together these used 20 vCPU-hours."]}}